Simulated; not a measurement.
{"material": "IrGe on AlGaAs₂(001)", "family": "semiconductors under one contact", "design": {"semiconductor": "AlGaAs2", "face": "(001)", "contact": "IrGe"}, "name": "IrGe on AlGaAs₂(001)", "semiconductor": "AlGaAs2", "semiconductor_face": "(001)", "contact": "IrGe", "contact_structure": "MnP type", "contact_space_group": "Pnma", "spin": "none, so any magnetic order is left out", "terminating_element": null, "segregated_element": null, "method": "Periodic cells of alternating semiconductor and contact, each with two interfaces and its own orientation of the contact, which takes the strain. The learned potential PET-MAD chose each cell's endings and arrangement. Our DFT code then relaxed all but the semiconductor's middle in r²SCAN (PAW, 480 eV). A barrier joins r²SCAN's Fermi level to the bulk's HSE06 band edges through the electrostatic potential in that middle, with spin–orbit coupling in the valence edge. It and the interface energy are means of the cell's two interfaces. The interface energy is against the bulk semiconductor and the strained contact, whose strain energy is the learned potential's, at the chemical potentials given, which are in the middle of any range that is left free, and against the pure element for any added atoms. That with no reservoir has each cell at the potentials that favour it least, of those that the two crystals allow with the difference between the two mixed elements held as given. A relaxation has settled once its forces are under 0.12 eV/Å and the next step promises under 0.03 eV, or once they are under 0.35 eV/Å and two steps have gained under 0.03 eV.", "check_against_measurements": {"summary": "The calculated electron barriers were compared with 84 published values, for cleanly laid metals and a few silicides on 16 semiconductors, and their difference between two semiconductors under one contact was 0.42 eV off (root mean square), or 0.38 eV without two partly finished cases. Diamond, SiC, GaN and ZnO were then set aside, as their barriers had been 0.6 to 1.2 eV off in separate checks of changing the contact, and on the other eleven it was 0.30 eV off, against 0.58 eV for predicting none, with barriers that were 0.16 eV too low on average, and nearly 0.4 eV on ZnS, ZnTe and CdTe. The difference between two contacts on one III–V crystal was worse than predicting none, and so was that between two nitrides or other such compounds on Si or Ge. On Ge, counting a later comparison, six of the seven contacts that were calculated under 0.35 eV measure 0.49 to 0.60. The ordered alloys, InAs, GaSb, AlSb, AlP, BP, BAs, BeTe, CdSe, the polar faces of CdS, compound contacts on any of these but Si and Ge, hole barriers, interface energies and the effect of changing the face are unchecked.", "properties": {"electron barrier": {"bar": "missed, with an error in a change of 0.42 eV, against a bar of 0.40 and 1.50 for predicting no change, once two partly finished cases are counted", "least_change_taken_as_resolved": "0.45 eV"}}, "failed": {"a barrier's change between two contacts on one III–V crystal": "an error in a change of 0.22 eV, against a bar of 0.40 and 0.17 for predicting no change", "a barrier's change between two nitrides or other such compounds on Si or Ge": "an error in a change of 0.36 eV, against a bar of 0.40 and 0.26 for predicting no change"}}, "notes": ["arsenic's chemical potential is against its layers as r²SCAN relaxed them, which lie much further apart than in grey arsenic", "every interface is clean and at 0 K; the search lets the outer 3 to 4 Å of each crystal mix, which for a reactive metal can take up most or all of the contact, as that may be only 11 Å thick", "the search is short and can miss the lowest arrangement, and the barriers have no image lowering or band bending", "the k-mesh is shifted to leave out the zone's centre, so states at a band's very edge aren't sampled; a negative barrier means that the Fermi level lies in the band, and its size is rough", "VASP supplied the band edges' small steps from the k-mesh to the true extrema, and the spin–orbit shift", "the two mixed elements' chemical potentials differ as the energies of formation of AlAs and GaAs do, or as nearly as the contact allows", "AlGaAs₂ is an ordered crystal, which stands for the alloy with equal parts", "a parent compound's calculated gap is 0.2 to 0.4 eV too narrow, so this crystal's is probably narrower than the real alloy's"], "caution": "Some of these results are doubtful; see the notes after them.", "electron_barrier_eV": 1.0, "hole_barrier_eV": 0.74, "hse06_band_gap_eV": 1.74, "interface_energy_J_per_m2": 1.06, "interface_energy_with_no_reservoir_J_per_m2": 1.43, "values_are": "means over the cells", "cells_without_a_result": 0, "barrier_standard_error_eV": 0.07, "barrier_standard_error_is": "from the 0.14 eV by which such a contact's cells usually scatter", "chemical_potentials_against_the_elements_eV": {"Al": -0.79, "Ga": -0.45, "As": -0.45, "Ir": -0.33, "Ge": -0.33}, "cells": [{"contact_face": "(110)", "contact_strains_percent": [1.0, -4.1], "area_angstrom2": 80.6, "formula": "Al19As35Ga20Ge37Ir38", "electron_barrier_eV": 1.16, "hole_barrier_eV": 0.58, "interface_energy_J_per_m2": 1.05, "rough_electron_barriers_at_the_semiconductors_upper_and_lower_faces_from_the_field_in_its_middle_eV": [1.25, 1.07], "k_mesh": [4, 4, 1], "largest_force_eV_per_angstrom": 0.083, "relaxation_settled": true, "thickest_mixed_layer_angstrom": 1.8, "contact_atoms": 75, "contact_atoms_over_3.6_angstrom_from_the_semiconductors": 44, "structure_from_the_learned_potential": {"lattice_angstrom": [[4.015, 8.029, 0.0], [-8.029, 4.015, 0.0], [1.461, 1.426, 35.528]], "species": ["Ge", "Ge", "Ir", "Ir", "Ir", "Ir", "Ge", "Ge", "Ge", "Ge", "Ir", "Ir", "Ir", "Ir", "Ge", "Ge", "Ge", "Al", "Al", "Al", "Al", "As", "As", "As", "As", "As", "Ga", "Ga", "Ga", "Ga", "Ga", "As", "As", "As", "As", "As", "Al", "Al", "Al", "Al", "Al", "As", "As", "As", "As", "As", "Ga", "Ga", "Ga", "Ga", "Ga", "As", "As", "As", "As", "As", "Al", "Al", "Al", "Al", "Al", "As", "As", "As", "As", "As", "Ga", "Ga", "Ga", "Ga", "Ga", "As", "As", "As", "As", "As", "Al", "Al", "Al", "Al", "Al", "As", "As", "As", "As", "As", "Ir", "Ga", "Ga", "Ga", "Ir", "Ir", "Ga", "Ge", "Ga", "Ge", "Ir", "Ir", "Ir", "Ge", "Ge", "Ge", "Ge", "Ir", "Ir", "Ir", "Ir", "Ge", "Ge", "Ge", "Ge", "Ir", "Ir", "Ir", "Ir", "Ge", "Ge", "Ge", "Ge", "Ir", "Ir", "Ir", "Ir", "Ge", "Ge", "Ge", "Ge", "Ir", "Ir", "Ir", "Ir", "Ge", "Ge", "Ge", "Ge", "Ir", "Ir", "Ir", "Ir", "Ge", "Ge", "Ge", "Ge", "Ir", "Ir", "Ir", "Ir", "Ge", "Ge"], "cartesian_positions_angstrom": [[-3.625, 4.14, -13.57], [2.333, 6.218, -13.427], [-5.603, 7.822, -13.002], [-1.605, 5.783, -12.972], [0.399, 9.765, -12.864], [-3.764, 11.711, -12.769], [-2.113, 9.842, -12.456], [-0.374, 3.831, -12.067], [-6.538, 5.69, -12.151], [-0.303, 7.599, -11.969], [-5.064, 3.82, -11.455], [-2.807, 7.78, -11.333], [1.085, 5.666, -11.246], [-0.853, 1.66, -11.117], [-3.112, 5.235, -11.107], [2.817, 7.296, -10.727], [-5.154, 8.037, -10.591], [-3.035, 2.5, -10.509], [-2.092, 9.91, -9.846], [-5.712, 5.472, -9.628], [-2.087, 6.666, -9.325], [0.153, 5.984, -8.825], [0.063, 1.957, -8.805], [-4.118, 10.188, -8.559], [-0.087, 10.004, -8.407], [-3.994, 6.014, -8.031], [0.001, 3.987, -7.349], [0.145, 7.939, -7.172], [-0.029, 0.092, -7.16], [-4.092, 8.196, -6.962], [-4.007, 3.902, -6.869], [-6.096, 4.018, -5.629], [1.889, 4.039, -5.675], [2.045, 8.029, -5.65], [-1.892, 3.983, -5.678], [-1.948, 8.038, -5.706], [-2.007, 10.037, -4.256], [-6.022, 6.022, -4.256], [2.007, 6.022, -4.256], [-2.007, 2.007, -4.256], [-2.007, 6.022, -4.256], [0.0, 10.037, -2.844], [-4.015, 6.022, -2.844], [-4.015, 10.037, -2.844], [0.0, 2.007, -2.844], [0.0, 6.022, -2.844], [-4.015, 4.015, -1.422], [-4.015, 8.029, -1.422], [0.0, 0.0, -1.422], [0.0, 4.015, -1.422], [0.0, 8.029, -1.422], [-6.022, 4.015, 0.0], [2.007, 4.015, 0.0], [2.007, 8.029, 0.0], [-2.007, 4.015, 0.0], [-2.007, 8.029, 0.0], [-2.007, 10.037, 1.411], [-6.022, 6.022, 1.411], [2.007, 6.022, 1.411], [-2.007, 2.007, 1.411], [-2.007, 6.022, 1.411], [0.0, 10.037, 2.822], [-4.015, 6.022, 2.822], [-4.015, 10.037, 2.822], [0.0, 2.007, 2.822], [0.0, 6.022, 2.822], [-4.015, 4.015, 4.245], [-4.015, 8.029, 4.245], [0.0, 0.0, 4.245], [0.0, 4.015, 4.245], [0.0, 8.029, 4.245], [-6.0, 4.083, 5.673], [1.993, 3.98, 5.712], [2.008, 7.967, 5.645], [-2.009, 4.016, 5.67], [-2.012, 8.051, 5.661], [-2.019, 10.101, 7.021], [-2.003, 1.954, 7.018], [-2.02, 6.048, 7.076], [1.906, 5.983, 7.112], [-5.998, 6.022, 7.205], [-0.003, 9.839, 8.424], [-4.039, 10.093, 8.422], [-0.055, 1.984, 8.482], [-3.925, 5.893, 8.592], [-0.09, 6.16, 8.591], [-3.287, 3.777, 9.636], [3.359, 8.024, 9.753], [-0.797, 3.937, 9.841], [-2.907, 8.685, 10.038], [-0.51, 8.086, 10.206], [-3.344, 6.399, 11.001], [0.847, 6.121, 11.114], [-3.2, 1.939, 11.248], [-4.764, 4.413, 11.423], [-5.396, 7.494, 11.563], [2.259, 7.988, 11.863], [-1.693, 10.062, 11.864], [0.312, 3.882, 12.092], [-1.59, 7.641, 12.461], [0.134, 1.5, 12.492], [-3.898, 10.691, 12.654], [-1.953, 4.861, 12.752], [-3.861, 8.213, 13.31], [-1.993, 2.357, 13.407], [-6.007, 4.28, 13.481], [0.126, 6.318, 13.572], [-4.458, 2.377, 14.03], [1.683, 4.444, 14.108], [1.33, 8.275, 14.423], [-4.714, 6.198, 14.428], [-3.191, 4.307, 14.925], [2.972, 6.349, 14.798], [-1.179, 8.293, 15.02], [0.799, 2.314, 14.893], [-1.27, 5.82, 15.542], [-7.244, 3.902, 15.616], [-3.337, 9.079, 15.925], [-1.313, 3.061, 15.916], [-3.396, 6.612, 16.492], [2.641, 8.59, 16.482], [-1.364, 10.644, 16.498], [0.659, 4.622, 16.495], [0.162, 8.712, 17.074], [-5.897, 6.688, 17.046], [-4.13, 4.496, 17.458], [1.921, 6.5, 17.481], [-2.572, 2.563, 18.0], [-4.614, 8.573, 18.027], [-0.595, 6.589, 18.01], [-6.617, 4.575, 18.055], [-0.637, 4.134, 18.596], [-2.668, 10.136, 18.585], [-2.73, 7.347, 18.972], [-0.723, 1.313, 18.993], [-2.789, 4.88, 19.52], [3.238, 6.873, 19.589], [-0.792, 8.911, 19.548], [1.214, 2.882, 19.568], [0.723, 6.942, 20.099], [-5.298, 4.962, 20.139], [-3.545, 2.775, 20.509], [-5.591, 8.788, 20.546], [1.959, 8.877, 21.038], [-4.034, 6.851, 21.069], [0.022, 4.821, 21.166], [-2.04, 10.896, 21.098], [-0.053, 2.36, 21.66], [-2.05, 8.41, 21.624]]}, "structure_relaxed_in_r2scan": {"lattice_angstrom": [[4.015, 8.029, 0.0], [-8.029, 4.015, 0.0], [1.46, 1.442, 35.546]], "species": ["Ge", "Ge", "Ir", "Ir", "Ir", "Ir", "Ge", "Ge", "Ge", "Ge", "Ir", "Ir", "Ir", "Ir", "Ge", "Ge", "Ge", "Al", "Al", "Al", "Al", "As", "As", "As", "As", "As", "Ga", "Ga", "Ga", "Ga", "Ga", "As", "As", "As", "As", "As", "Al", "Al", "Al", "Al", "Al", "As", "As", "As", "As", "As", "Ga", "Ga", "Ga", "Ga", "Ga", "As", "As", "As", "As", "As", "Al", "Al", "Al", "Al", "Al", "As", "As", "As", "As", "As", "Ga", "Ga", "Ga", "Ga", "Ga", "As", "As", "As", "As", "As", "Al", "Al", "Al", "Al", "Al", "As", "As", "As", "As", "As", "Ir", "Ga", "Ga", "Ga", "Ir", "Ir", "Ga", "Ge", "Ga", "Ge", "Ir", "Ir", "Ir", "Ge", "Ge", "Ge", "Ge", "Ir", "Ir", "Ir", "Ir", "Ge", "Ge", "Ge", "Ge", "Ir", "Ir", "Ir", "Ir", "Ge", "Ge", "Ge", "Ge", "Ir", "Ir", "Ir", "Ir", "Ge", "Ge", "Ge", "Ge", "Ir", "Ir", "Ir", "Ir", "Ge", "Ge", "Ge", "Ge", "Ir", "Ir", "Ir", "Ir", "Ge", "Ge", "Ge", "Ge", "Ir", "Ir", "Ir", "Ir", "Ge", "Ge"], "cartesian_positions_angstrom": [[-3.634, 4.157, -13.608], [2.334, 6.212, -13.457], [-5.683, 7.797, -12.982], [-1.647, 5.79, -13.031], [0.393, 9.781, -12.881], [-3.754, 11.702, -12.789], [-2.105, 9.837, -12.48], [-0.281, 3.826, -12.215], [-6.525, 5.662, -12.159], [-0.295, 7.591, -12.024], [-5.051, 3.806, -11.433], [-2.757, 7.777, -11.334], [1.107, 5.692, -11.23], [-0.817, 1.689, -11.126], [-3.082, 5.203, -11.15], [2.831, 7.352, -10.756], [-5.021, 8.277, -10.622], [-3.007, 2.442, -10.515], [-2.073, 9.913, -9.86], [-5.734, 5.224, -9.559], [-2.095, 6.644, -9.319], [0.148, 5.98, -8.833], [0.075, 1.956, -8.829], [-4.093, 10.178, -8.544], [-0.075, 9.987, -8.405], [-4.028, 6.038, -8.05], [0.016, 3.988, -7.351], [0.125, 7.911, -7.17], [-0.047, 0.1, -7.148], [-4.09, 8.203, -6.944], [-4.003, 3.909, -6.871], [-6.095, 4.016, -5.636], [1.884, 4.041, -5.673], [2.028, 8.03, -5.65], [-1.891, 3.986, -5.688], [-1.949, 8.031, -5.704], [-2.007, 10.037, -4.256], [-6.022, 6.022, -4.256], [2.007, 6.022, -4.256], [-2.007, 2.007, -4.256], [-2.007, 6.022, -4.256], [0.0, 10.037, -2.844], [-4.015, 6.022, -2.844], [-4.015, 10.037, -2.844], [0.0, 2.007, -2.844], [0.0, 6.022, -2.844], [-4.015, 4.015, -1.422], [-4.015, 8.029, -1.422], [0.0, 0.0, -1.422], [0.0, 4.015, -1.422], [0.0, 8.029, -1.422], [-6.022, 4.015, 0.0], [2.007, 4.015, 0.0], [2.007, 8.029, 0.0], [-2.007, 4.015, 0.0], [-2.007, 8.029, 0.0], [-2.007, 10.037, 1.411], [-6.022, 6.022, 1.411], [2.007, 6.022, 1.411], [-2.007, 2.007, 1.411], [-2.007, 6.022, 1.411], [0.0, 10.037, 2.822], [-4.015, 6.022, 2.822], [-4.015, 10.037, 2.822], [0.0, 2.007, 2.822], [0.0, 6.022, 2.822], [-4.015, 4.015, 4.245], [-4.015, 8.029, 4.245], [0.0, 0.0, 4.245], [0.0, 4.015, 4.245], [0.0, 8.029, 4.245], [-6.005, 4.083, 5.658], [1.999, 3.983, 5.704], [2.012, 7.95, 5.647], [-2.009, 4.016, 5.666], [-2.011, 8.046, 5.664], [-2.013, 10.109, 7.02], [-2.014, 1.94, 7.006], [-2.017, 6.041, 7.096], [1.915, 5.967, 7.137], [-6.004, 6.021, 7.19], [-0.007, 9.854, 8.415], [-4.009, 10.096, 8.451], [-0.06, 2.007, 8.463], [-3.948, 5.891, 8.588], [-0.084, 6.122, 8.611], [-3.275, 3.789, 9.643], [3.412, 8.045, 9.761], [-0.798, 3.922, 9.873], [-2.855, 8.621, 10.007], [-0.472, 8.084, 10.214], [-3.356, 6.362, 11.014], [0.91, 6.112, 11.13], [-3.155, 1.916, 11.176], [-4.778, 4.358, 11.427], [-5.37, 7.512, 11.537], [2.301, 7.996, 11.869], [-1.691, 10.056, 11.917], [0.343, 3.863, 12.091], [-1.608, 7.633, 12.43], [0.145, 1.494, 12.482], [-3.913, 10.667, 12.691], [-1.954, 4.866, 12.756], [-3.873, 8.22, 13.307], [-2.008, 2.38, 13.363], [-6.019, 4.282, 13.502], [0.098, 6.31, 13.551], [-4.44, 2.392, 14.044], [1.666, 4.472, 14.113], [1.32, 8.29, 14.403], [-4.723, 6.206, 14.419], [-3.201, 4.322, 14.944], [2.951, 6.359, 14.847], [-1.192, 8.315, 14.984], [0.792, 2.327, 14.892], [-1.282, 5.856, 15.535], [-7.265, 3.908, 15.619], [-3.33, 9.097, 15.939], [-1.326, 3.065, 15.892], [-3.415, 6.641, 16.474], [2.628, 8.621, 16.482], [-1.379, 10.662, 16.487], [0.634, 4.638, 16.477], [0.135, 8.723, 17.061], [-5.912, 6.712, 17.041], [-4.145, 4.524, 17.452], [1.915, 6.51, 17.455], [-2.596, 2.596, 17.968], [-4.631, 8.586, 18.039], [-0.591, 6.602, 18.004], [-6.635, 4.6, 18.046], [-0.64, 4.14, 18.58], [-2.663, 10.166, 18.592], [-2.737, 7.347, 18.947], [-0.758, 1.337, 18.986], [-2.803, 4.888, 19.525], [3.218, 6.898, 19.564], [-0.804, 8.916, 19.554], [1.194, 2.875, 19.579], [0.723, 6.968, 20.077], [-5.315, 4.958, 20.121], [-3.552, 2.778, 20.496], [-5.6, 8.803, 20.507], [1.957, 8.89, 21.056], [-4.063, 6.877, 21.05], [-0.002, 4.856, 21.109], [-2.062, 10.892, 21.119], [-0.051, 2.395, 21.687], [-2.106, 8.434, 21.598]]}}, {"contact_face": "(001)", "contact_strains_percent": [2.0, -4.7], "area_angstrom2": 96.7, "formula": "Al32As48Ga25Ge34Ir40", "electron_barrier_eV": 0.99, "hole_barrier_eV": 0.75, "interface_energy_J_per_m2": 1.09, "k_mesh": [6, 2, 1], "largest_force_eV_per_angstrom": 0.118, "relaxation_settled": true, "thickest_mixed_layer_angstrom": 1.1, "contact_atoms": 74, "contact_atoms_over_3.6_angstrom_from_the_semiconductors": 35, "structure_from_the_learned_potential": {"lattice_angstrom": [[4.015, 4.015, 0.0], [-12.044, 12.044, 0.0], [0.623, 3.157, 36.36]], "species": ["Ir", "Ir", "Ir", "Ir", "Ir", "Ge", "Ge", "Ge", "Ge", "Ge", "Ge", "Ge", "Ge", "Ge", "Ge", "Ir", "Ir", "Ir", "Ir", "Ir", "Ir", "Ir", "Ir", "Ir", "Ir", "Al", "Al", "Al", "Al", "Al", "Al", "Al", "Al", "As", "As", "As", "As", "As", "As", "Ga", "Ga", "Ga", "Ga", "Ga", "Ga", "As", "As", "As", "As", "As", "As", "Al", "Al", "Al", "Al", "Al", "Al", "As", "As", "As", "As", "As", "As", "Ga", "Ga", "Ga", "Ga", "Ga", "Ga", "As", "As", "As", "As", "As", "As", "Al", "Al", "Al", "Al", "Al", "Al", "As", "As", "As", "As", "As", "As", "Ga", "Ga", "Ga", "Ga", "Ga", "Ga", "As", "As", "As", "As", "As", "As", "Al", "Al", "Al", "Al", "Al", "Al", "As", "As", "As", "As", "As", "As", "Ga", "Ga", "Ga", "Ga", "Ga", "Ga", "As", "As", "As", "As", "As", "As", "Al", "Ge", "Al", "Al", "Al", "Ga", "Al", "Al", "Ge", "Ir", "Ir", "Ge", "Ge", "Ir", "Ir", "Ir", "Ir", "Ir", "Ir", "Ir", "Ir", "Ge", "Ge", "Ge", "Ge", "Ge", "Ge", "Ge", "Ge", "Ge", "Ge", "Ir", "Ir", "Ir", "Ir", "Ir", "Ir", "Ir", "Ir", "Ir", "Ir", "Ge", "Ge", "Ge", "Ge", "Ge", "Ge", "Ge", "Ge", "Ge", "Ge", "Ir", "Ir", "Ir", "Ir", "Ir"], "cartesian_positions_angstrom": [[1.521, 4.392, -14.651], [-0.943, 6.942, -14.602], [-5.59, 11.661, -14.317], [-3.32, 9.301, -14.557], [-8.278, 14.266, -14.436], [-8.075, 11.785, -13.806], [-0.848, 4.522, -13.815], [-5.593, 9.321, -13.35], [-3.277, 6.907, -13.612], [1.354, 2.103, -13.451], [-1.407, 1.785, -12.943], [-3.589, 4.112, -12.944], [-6.203, 6.376, -12.7], [-8.586, 9.096, -12.477], [-7.75, 15.347, -12.247], [-7.002, 13.006, -11.902], [-4.843, 10.747, -11.325], [0.238, 5.82, -11.957], [-9.411, 11.434, -11.733], [2.042, 3.746, -11.625], [-1.801, 8.019, -11.669], [-1.633, 3.801, -11.481], [-6.504, 8.331, -11.288], [-3.828, 6.049, -11.334], [0.374, 1.628, -11.226], [-7.2, 10.827, -10.639], [-4.063, 8.492, -10.84], [-9.198, 13.656, -10.507], [-3.746, 3.745, -10.21], [-1.633, 5.905, -10.123], [2.024, 5.65, -9.996], [-5.958, 6.069, -9.991], [-6.102, 14.023, -9.791], [0.086, 1.874, -8.655], [-8.039, 10.023, -8.488], [-4.074, 10.229, -8.811], [-3.883, 6.004, -8.533], [0.07, 6.027, -8.327], [-8.078, 14.036, -8.373], [0.031, 3.827, -7.156], [-8.048, 12.019, -7.04], [-0.013, 0.009, -7.076], [-8.01, 8.057, -7.089], [-4.066, 8.151, -7.263], [-4.009, 4.029, -6.96], [-6.004, 12.026, -5.667], [-10.058, 12.038, -5.633], [-2.09, 8.067, -5.709], [-5.989, 8.021, -5.711], [1.99, 4.013, -5.662], [-1.953, 4.013, -5.66], [-6.022, 10.037, -4.256], [-10.037, 10.037, -4.256], [-2.007, 6.022, -4.256], [-6.022, 6.022, -4.256], [2.007, 2.007, -4.256], [-2.007, 2.007, -4.256], [-4.015, 10.037, -2.844], [-8.029, 10.037, -2.844], [0.0, 6.022, -2.844], [-4.015, 6.022, -2.844], [-8.029, 14.051, -2.844], [0.0, 2.007, -2.844], [-8.029, 8.029, -1.422], [-8.029, 12.044, -1.422], [-4.015, 4.015, -1.422], [-4.015, 8.029, -1.422], [0.0, 0.0, -1.422], [0.0, 4.015, -1.422], [-6.022, 12.044, 0.0], [-10.037, 12.044, 0.0], [-2.007, 8.029, 0.0], [-6.022, 8.029, 0.0], [2.007, 4.015, 0.0], [-2.007, 4.015, 0.0], [-6.022, 10.037, 1.411], [-10.037, 10.037, 1.411], [-2.007, 6.022, 1.411], [-6.022, 6.022, 1.411], [2.007, 2.007, 1.411], [-2.007, 2.007, 1.411], [-4.015, 10.037, 2.822], [-8.029, 10.037, 2.822], [0.0, 6.022, 2.822], [-4.015, 6.022, 2.822], [-8.029, 14.051, 2.822], [0.0, 2.007, 2.822], [-8.029, 8.029, 4.245], [-8.029, 12.044, 4.245], [-4.015, 4.015, 4.245], [-4.015, 8.029, 4.245], [0.0, 0.0, 4.245], [0.0, 4.015, 4.245], [-6.025, 12.076, 5.666], [-10.044, 12.057, 5.695], [-1.998, 8.002, 5.659], [-6.027, 8.038, 5.652], [2.013, 4.002, 5.695], [-2.005, 3.977, 5.676], [-2.012, 10.03, 7.012], [-6.033, 10.061, 7.031], [-1.969, 5.985, 7.058], [-6.085, 14.067, 7.112], [-1.966, 1.985, 7.127], [1.998, 2.009, 7.143], [-4.022, 6.031, 8.405], [-4.012, 10.02, 8.422], [-8.029, 10.077, 8.441], [0.015, 5.946, 8.511], [-8.066, 14.076, 8.598], [0.011, 2.005, 8.616], [-4.016, 4.013, 9.765], [-8.015, 8.052, 9.767], [-4.004, 8.012, 9.838], [-8.131, 12.009, 9.962], [0.128, 4.004, 10.082], [3.983, 4.031, 10.111], [-5.991, 12.024, 11.182], [-1.979, 8.059, 11.249], [-2.09, 3.973, 11.268], [-6.052, 7.844, 11.325], [-10.06, 11.99, 11.506], [2.046, 3.908, 11.665], [-5.26, 9.964, 12.202], [-2.009, 6.012, 12.64], [-6.21, 13.917, 12.817], [-1.799, 9.828, 13.034], [0.498, 7.532, 13.26], [-7.825, 8.445, 13.45], [2.473, 5.401, 13.582], [-9.578, 12.756, 13.884], [0.443, 3.609, 14.209], [-4.03, 10.119, 14.25], [-3.592, 5.643, 14.453], [-6.32, 10.813, 14.641], [-4.615, 7.801, 14.63], [-8.734, 10.454, 14.734], [-0.544, 5.748, 14.585], [-7.259, 13.002, 14.965], [-2.109, 8.116, 14.948], [2.734, 3.091, 14.965], [-2.03, 3.287, 15.265], [0.385, 1.424, 15.186], [-6.68, 8.526, 15.726], [-10.932, 11.226, 15.904], [-5.132, 12.628, 16.381], [-0.232, 7.59, 16.324], [-2.658, 10.054, 16.357], [2.162, 5.102, 16.315], [-0.743, 4.766, 17.037], [-3.089, 7.181, 17.106], [1.917, 2.365, 17.195], [-8.055, 12.231, 17.16], [-5.599, 9.698, 17.578], [-8.056, 9.9, 18.176], [-10.358, 12.036, 18.176], [-0.534, 2.302, 18.051], [-3.063, 4.841, 18.036], [-5.444, 7.244, 18.1], [-6.01, 11.864, 18.627], [-8.334, 13.979, 18.928], [1.301, 4.43, 18.48], [-1.046, 6.824, 18.577], [-3.418, 9.227, 18.576], [-9.944, 10.177, 19.757], [-0.331, 0.359, 19.609], [-2.598, 2.8, 19.396], [-5.016, 5.269, 19.483], [-7.596, 7.663, 19.443], [-7.112, 10.487, 20.444], [-9.499, 12.919, 20.781], [0.149, 3.176, 20.303], [-2.283, 5.614, 20.379], [-4.719, 8.086, 20.379], [-6.932, 12.755, 21.526], [2.429, 3.357, 21.462], [0.151, 5.568, 21.174], [-2.31, 8.086, 21.194], [-4.707, 10.496, 21.375]]}, "structure_relaxed_in_r2scan": {"lattice_angstrom": [[4.015, 4.015, 0.0], [-12.044, 12.044, 0.0], [0.713, 3.109, 36.292]], "species": ["Ir", "Ir", "Ir", "Ir", "Ir", "Ge", "Ge", "Ge", "Ge", "Ge", "Ge", "Ge", "Ge", "Ge", "Ge", "Ir", "Ir", "Ir", "Ir", "Ir", "Ir", "Ir", "Ir", "Ir", "Ir", "Al", "Al", "Al", "Al", "Al", "Al", "Al", "Al", "As", "As", "As", "As", "As", "As", "Ga", "Ga", "Ga", "Ga", "Ga", "Ga", "As", "As", "As", "As", "As", "As", "Al", "Al", "Al", "Al", "Al", "Al", "As", "As", "As", "As", "As", "As", "Ga", "Ga", "Ga", "Ga", "Ga", "Ga", "As", "As", "As", "As", "As", "As", "Al", "Al", "Al", "Al", "Al", "Al", "As", "As", "As", "As", "As", "As", "Ga", "Ga", "Ga", "Ga", "Ga", "Ga", "As", "As", "As", "As", "As", "As", "Al", "Al", "Al", "Al", "Al", "Al", "As", "As", "As", "As", "As", "As", "Ga", "Ga", "Ga", "Ga", "Ga", "Ga", "As", "As", "As", "As", "As", "As", "Al", "Ge", "Al", "Al", "Al", "Ga", "Al", "Al", "Ge", "Ir", "Ir", "Ge", "Ge", "Ir", "Ir", "Ir", "Ir", "Ir", "Ir", "Ir", "Ir", "Ge", "Ge", "Ge", "Ge", "Ge", "Ge", "Ge", "Ge", "Ge", "Ge", "Ir", "Ir", "Ir", "Ir", "Ir", "Ir", "Ir", "Ir", "Ir", "Ir", "Ge", "Ge", "Ge", "Ge", "Ge", "Ge", "Ge", "Ge", "Ge", "Ge", "Ir", "Ir", "Ir", "Ir", "Ir"], "cartesian_positions_angstrom": [[1.523, 4.392, -14.719], [-1.037, 6.931, -14.526], [-5.839, 11.829, -14.308], [-3.287, 9.141, -14.516], [-8.323, 14.241, -14.452], [-8.318, 11.775, -13.724], [-0.83, 4.489, -13.862], [-5.599, 9.424, -13.427], [-3.381, 6.806, -13.617], [1.329, 2.136, -13.484], [-1.379, 1.788, -12.971], [-3.624, 4.08, -12.926], [-6.233, 6.291, -12.682], [-8.662, 9.094, -12.401], [-7.564, 15.411, -12.408], [-7.087, 13.022, -11.794], [-4.813, 10.688, -11.39], [0.26, 5.747, -11.999], [-9.363, 11.452, -11.496], [2.171, 3.704, -11.756], [-1.815, 7.978, -11.651], [-1.663, 3.795, -11.494], [-6.494, 8.28, -11.375], [-3.861, 6.026, -11.299], [0.427, 1.6, -11.252], [-7.117, 10.761, -10.617], [-4.064, 8.462, -10.844], [-9.226, 13.759, -10.408], [-3.768, 3.679, -10.248], [-1.653, 5.885, -10.122], [2.078, 5.602, -10.075], [-5.946, 6.008, -9.97], [-6.161, 13.941, -9.707], [0.116, 1.879, -8.691], [-8.056, 10.045, -8.459], [-4.042, 10.202, -8.794], [-3.826, 5.995, -8.515], [0.118, 6.008, -8.375], [-8.105, 14.048, -8.279], [0.036, 3.812, -7.167], [-8.068, 12.009, -6.999], [-0.028, 0.053, -7.063], [-8.004, 8.049, -7.096], [-4.038, 8.133, -7.255], [-3.997, 4.008, -6.982], [-6.0, 12.026, -5.664], [-10.077, 12.044, -5.616], [-2.066, 8.058, -5.703], [-5.984, 8.022, -5.709], [1.979, 4.022, -5.655], [-1.945, 4.013, -5.667], [-6.022, 10.037, -4.256], [-10.037, 10.037, -4.256], [-2.007, 6.022, -4.256], [-6.022, 6.022, -4.256], [2.007, 2.007, -4.256], [-2.007, 2.007, -4.256], [-4.015, 10.037, -2.844], [-8.029, 10.037, -2.844], [0.0, 6.022, -2.844], [-4.015, 6.022, -2.844], [-8.029, 14.051, -2.844], [0.0, 2.007, -2.844], [-8.029, 8.029, -1.422], [-8.029, 12.044, -1.422], [-4.015, 4.015, -1.422], [-4.015, 8.029, -1.422], [0.0, 0.0, -1.422], [0.0, 4.015, -1.422], [-6.022, 12.044, 0.0], [-10.037, 12.044, 0.0], [-2.007, 8.029, 0.0], [-6.022, 8.029, 0.0], [2.007, 4.015, 0.0], [-2.007, 4.015, 0.0], [-6.022, 10.037, 1.411], [-10.037, 10.037, 1.411], [-2.007, 6.022, 1.411], [-6.022, 6.022, 1.411], [2.007, 2.007, 1.411], [-2.007, 2.007, 1.411], [-4.015, 10.037, 2.822], [-8.029, 10.037, 2.822], [0.0, 6.022, 2.822], [-4.015, 6.022, 2.822], [-8.029, 14.051, 2.822], [0.0, 2.007, 2.822], [-8.029, 8.029, 4.245], [-8.029, 12.044, 4.245], [-4.015, 4.015, 4.245], [-4.015, 8.029, 4.245], [0.0, 0.0, 4.245], [0.0, 4.015, 4.245], [-6.024, 12.074, 5.66], [-10.044, 12.062, 5.69], [-2.002, 8.022, 5.654], [-6.029, 8.045, 5.648], [2.01, 4.015, 5.688], [-2.003, 3.997, 5.67], [-2.018, 10.045, 7.027], [-6.032, 10.062, 7.04], [-1.976, 6.012, 7.062], [-6.081, 14.064, 7.108], [-1.967, 2.006, 7.121], [1.996, 2.02, 7.141], [-4.026, 6.047, 8.415], [-4.016, 10.035, 8.441], [-8.032, 10.086, 8.442], [0.015, 6.006, 8.498], [-8.061, 14.077, 8.587], [0.009, 2.011, 8.606], [-4.003, 4.05, 9.817], [-8.017, 8.068, 9.786], [-3.995, 8.02, 9.857], [-8.133, 12.018, 9.964], [0.136, 4.05, 10.022], [3.989, 4.023, 10.1], [-6.0, 12.034, 11.204], [-1.984, 8.07, 11.284], [-2.035, 4.1, 11.254], [-6.044, 7.863, 11.316], [-10.058, 11.983, 11.518], [2.023, 3.972, 11.578], [-5.262, 9.971, 12.218], [-1.924, 6.067, 12.799], [-6.177, 13.924, 12.875], [-1.822, 9.877, 12.997], [0.654, 7.647, 13.244], [-7.88, 8.504, 13.541], [2.311, 5.418, 13.542], [-9.593, 12.744, 13.904], [0.454, 3.514, 14.059], [-4.017, 10.151, 14.252], [-3.728, 5.688, 14.47], [-6.326, 10.761, 14.682], [-4.67, 7.867, 14.608], [-8.755, 10.503, 14.85], [-0.182, 5.762, 14.498], [-7.228, 12.968, 14.977], [-2.104, 8.08, 14.895], [2.748, 3.019, 14.915], [-1.927, 3.477, 15.308], [0.297, 1.384, 15.055], [-6.724, 8.517, 15.797], [-11.004, 11.242, 15.869], [-5.164, 12.571, 16.439], [-0.199, 7.567, 16.251], [-2.611, 10.041, 16.326], [2.034, 5.112, 16.18], [-0.671, 4.751, 17.07], [-3.051, 7.156, 17.038], [1.848, 2.276, 17.044], [-8.065, 12.07, 17.155], [-5.544, 9.676, 17.606], [-8.005, 9.786, 18.23], [-10.347, 11.997, 18.132], [-0.549, 2.255, 17.891], [-3.09, 4.857, 17.949], [-5.393, 7.193, 18.074], [-6.033, 11.817, 18.672], [-8.319, 13.989, 18.725], [1.41, 4.305, 18.42], [-1.057, 6.814, 18.499], [-3.341, 9.152, 18.534], [-9.959, 10.122, 19.736], [-0.298, 0.378, 19.514], [-2.582, 2.757, 19.271], [-4.963, 5.237, 19.48], [-7.564, 7.592, 19.439], [-7.177, 10.38, 20.564], [-9.441, 12.961, 20.63], [0.156, 3.097, 20.148], [-2.274, 5.544, 20.312], [-4.603, 8.029, 20.342], [-6.966, 12.723, 21.546], [2.391, 3.358, 21.291], [0.222, 5.497, 21.057], [-2.217, 7.948, 21.134], [-4.745, 10.448, 21.33]]}}, {"contact_face": "(001)", "contact_strains_percent": [5.9, 2.0], "area_angstrom2": 64.5, "formula": "Al21As33Ga17Ge21Ir24", "electron_barrier_eV": 0.93, "hole_barrier_eV": 0.81, "interface_energy_J_per_m2": 0.93, "rough_electron_barriers_at_the_semiconductors_upper_and_lower_faces_from_the_field_in_its_middle_eV": [1.18, 0.67], "depth_of_the_deepest_atom_whose_bonding_differs_from_the_bulks_angstrom": 4.3, "k_mesh": [6, 2, 1], "largest_force_eV_per_angstrom": 0.119, "relaxation_settled": true, "thickest_mixed_layer_angstrom": 0.4, "contact_atoms": 45, "contact_atoms_over_3.6_angstrom_from_the_semiconductors": 19, "structure_from_the_learned_potential": {"lattice_angstrom": [[4.015, 4.015, 0.0], [-8.029, 8.029, 0.0], [2.981, -0.586, 35.968]], "species": ["Ge", "Ge", "Ge", "Ge", "Ge", "Ge", "Ir", "Ir", "Ir", "Ir", "Ir", "Ir", "Al", "Ge", "Al", "Al", "Al", "Al", "As", "As", "As", "As", "Ga", "Ga", "Ga", "Ga", "As", "As", "As", "As", "Al", "Al", "Al", "Al", "As", "As", "As", "As", "Ga", "Ga", "Ga", "Ga", "As", "As", "As", "As", "Al", "Al", "Al", "Al", "As", "As", "As", "As", "Ga", "Ga", "Ga", "Ga", "As", "As", "As", "As", "Al", "Al", "Al", "Al", "As", "As", "As", "As", "Ga", "Ga", "Ga", "Ga", "As", "As", "As", "As", "Al", "Ga", "Al", "As", "Al", "Ge", "Al", "Ge", "Ir", "Ir", "Ir", "Ir", "Ir", "Ir", "Ge", "Ge", "Ge", "Ge", "Ge", "Ge", "Ir", "Ir", "Ir", "Ir", "Ir", "Ir", "Ge", "Ge", "Ge", "Ge", "Ge", "Ge", "Ir", "Ir", "Ir", "Ir", "Ir", "Ir"], "cartesian_positions_angstrom": [[-0.672, 8.698, -13.993], [1.787, 5.787, -13.851], [-3.548, 11.205, -13.676], [1.643, 2.974, -12.731], [-1.1, 5.615, -12.679], [-3.955, 8.377, -12.586], [-1.004, 3.064, -12.109], [-3.609, 5.879, -12.048], [-6.308, 8.374, -11.765], [-1.68, 7.962, -11.833], [1.057, 5.007, -11.397], [-4.374, 10.524, -11.334], [-3.285, 3.537, -11.301], [-0.513, 0.952, -10.923], [-5.777, 6.186, -10.584], [-2.249, 6.479, -9.974], [-0.432, 3.708, -9.899], [-5.907, 9.512, -9.657], [-0.008, 5.973, -8.861], [-3.748, 9.991, -8.618], [-4.171, 6.11, -8.552], [0.114, 1.922, -8.347], [-4.033, 4.104, -7.171], [-4.026, 8.03, -7.088], [-4.018, 11.861, -7.059], [0.028, 4.099, -7.058], [-1.993, 8.014, -5.694], [-6.023, 8.037, -5.65], [2.016, 4.018, -5.662], [-2.028, 4.015, -5.726], [-2.007, 6.022, -4.256], [-2.007, 10.037, -4.256], [2.007, 2.007, -4.256], [2.007, 6.022, -4.256], [0.0, 6.022, -2.844], [-4.015, 6.022, -2.844], [-4.015, 10.037, -2.844], [0.0, 2.007, -2.844], [0.0, 8.029, -1.422], [-4.015, 8.029, -1.422], [0.0, 0.0, -1.422], [0.0, 4.015, -1.422], [-2.007, 8.029, 0.0], [-6.022, 8.029, 0.0], [2.007, 4.015, 0.0], [-2.007, 4.015, 0.0], [-2.007, 6.022, 1.411], [-2.007, 10.037, 1.411], [2.007, 2.007, 1.411], [2.007, 6.022, 1.411], [0.0, 6.022, 2.822], [-4.015, 6.022, 2.822], [-4.015, 10.037, 2.822], [0.0, 2.007, 2.822], [0.0, 8.029, 4.245], [-4.015, 8.029, 4.245], [0.0, 0.0, 4.245], [0.0, 4.015, 4.245], [-2.012, 8.015, 5.671], [-6.023, 8.039, 5.66], [2.005, 4.019, 5.686], [-1.998, 3.999, 5.667], [-6.011, 6.029, 7.052], [-2.024, 5.995, 7.08], [1.989, 2.004, 7.09], [-1.986, 2.013, 7.11], [-4.0, 10.032, 8.454], [-0.012, 6.059, 8.481], [-4.036, 5.989, 8.49], [0.016, 1.989, 8.557], [-3.92, 8.036, 9.847], [0.038, 4.074, 9.902], [-4.016, 11.964, 9.97], [-0.091, 8.014, 9.985], [-5.882, 7.829, 11.258], [-2.038, 4.139, 11.266], [2.004, 3.958, 11.386], [-2.136, 7.904, 11.507], [-1.91, 2.081, 12.49], [-5.357, 5.951, 12.783], [-2.542, 5.828, 12.983], [0.406, 2.655, 13.278], [-6.015, 8.861, 13.41], [0.292, 6.091, 14.255], [-2.666, 8.464, 14.438], [2.958, 3.401, 14.663], [-4.102, 4.668, 14.772], [-6.62, 7.002, 14.984], [-1.287, 1.797, 15.042], [-1.845, 6.374, 15.316], [0.6, 3.882, 15.433], [-4.74, 9.172, 15.482], [-1.987, 3.954, 16.122], [-4.451, 6.664, 16.133], [0.812, 1.178, 16.236], [-0.744, 7.719, 17.142], [1.83, 5.02, 17.352], [-3.483, 10.344, 17.369], [-3.266, 7.811, 17.926], [2.0, 2.44, 17.974], [-0.689, 5.151, 17.934], [-5.29, 5.808, 18.408], [-0.028, 0.455, 18.491], [-2.713, 3.18, 18.45], [-5.375, 8.381, 19.178], [-0.124, 3.053, 19.16], [-2.778, 5.708, 19.225], [-2.526, 8.636, 20.228], [2.828, 3.188, 20.278], [0.078, 5.956, 20.264], [-6.63, 7.144, 20.926], [-1.36, 1.839, 20.972], [-3.995, 4.48, 21.099], [-4.618, 9.124, 21.525], [0.739, 3.799, 21.444], [-2.069, 6.569, 21.516]]}, "structure_relaxed_in_r2scan": {"lattice_angstrom": [[4.015, 4.015, 0.0], [-8.029, 8.029, 0.0], [2.98, -0.577, 35.949]], "species": ["Ge", "Ge", "Ge", "Ge", "Ge", "Ge", "Ir", "Ir", "Ir", "Ir", "Ir", "Ir", "Al", "Ge", "Al", "Al", "Al", "Al", "As", "As", "As", "As", "Ga", "Ga", "Ga", "Ga", "As", "As", "As", "As", "Al", "Al", "Al", "Al", "As", "As", "As", "As", "Ga", "Ga", "Ga", "Ga", "As", "As", "As", "As", "Al", "Al", "Al", "Al", "As", "As", "As", "As", "Ga", "Ga", "Ga", "Ga", "As", "As", "As", "As", "Al", "Al", "Al", "Al", "As", "As", "As", "As", "Ga", "Ga", "Ga", "Ga", "As", "As", "As", "As", "Al", "Ga", "Al", "As", "Al", "Ge", "Al", "Ge", "Ir", "Ir", "Ir", "Ir", "Ir", "Ir", "Ge", "Ge", "Ge", "Ge", "Ge", "Ge", "Ir", "Ir", "Ir", "Ir", "Ir", "Ir", "Ge", "Ge", "Ge", "Ge", "Ge", "Ge", "Ir", "Ir", "Ir", "Ir", "Ir", "Ir"], "cartesian_positions_angstrom": [[-0.681, 8.693, -14.009], [1.818, 5.806, -13.854], [-3.541, 11.2, -13.667], [1.653, 2.971, -12.702], [-1.034, 5.613, -12.682], [-3.963, 8.395, -12.599], [-1.033, 3.058, -12.088], [-3.597, 5.873, -12.066], [-6.299, 8.38, -11.764], [-1.686, 7.934, -11.848], [1.06, 4.982, -11.36], [-4.344, 10.513, -11.311], [-3.29, 3.542, -11.275], [-0.507, 0.95, -10.921], [-5.744, 6.187, -10.609], [-2.261, 6.412, -9.995], [-0.437, 3.699, -9.896], [-5.916, 9.536, -9.666], [-0.015, 5.971, -8.851], [-3.747, 10.0, -8.626], [-4.186, 6.112, -8.545], [0.111, 1.931, -8.334], [-4.049, 4.08, -7.18], [-4.029, 8.043, -7.097], [-4.016, 11.859, -7.055], [0.019, 4.1, -7.042], [-2.005, 8.014, -5.689], [-6.023, 8.037, -5.646], [2.02, 4.02, -5.651], [-2.042, 4.015, -5.715], [-2.007, 6.022, -4.256], [-2.007, 10.037, -4.256], [2.007, 2.007, -4.256], [2.007, 6.022, -4.256], [0.0, 6.022, -2.844], [-4.015, 6.022, -2.844], [-4.015, 10.037, -2.844], [0.0, 2.007, -2.844], [0.0, 8.029, -1.422], [-4.015, 8.029, -1.422], [0.0, 0.0, -1.422], [0.0, 4.015, -1.422], [-2.007, 8.029, 0.0], [-6.022, 8.029, 0.0], [2.007, 4.015, 0.0], [-2.007, 4.015, 0.0], [-2.007, 6.022, 1.411], [-2.007, 10.037, 1.411], [2.007, 2.007, 1.411], [2.007, 6.022, 1.411], [0.0, 6.022, 2.822], [-4.015, 6.022, 2.822], [-4.015, 10.037, 2.822], [0.0, 2.007, 2.822], [0.0, 8.029, 4.245], [-4.015, 8.029, 4.245], [0.0, 0.0, 4.245], [0.0, 4.015, 4.245], [-2.015, 8.019, 5.661], [-6.027, 8.036, 5.656], [2.004, 4.01, 5.676], [-1.999, 3.996, 5.658], [-6.026, 6.027, 7.057], [-2.028, 5.998, 7.069], [1.98, 1.997, 7.097], [-1.986, 2.002, 7.101], [-4.018, 10.027, 8.466], [-0.012, 6.045, 8.454], [-4.041, 5.987, 8.471], [0.001, 1.982, 8.564], [-3.922, 8.017, 9.852], [0.009, 4.077, 9.896], [-4.025, 11.958, 9.979], [-0.087, 8.004, 9.95], [-5.902, 7.796, 11.25], [-2.049, 4.162, 11.254], [1.964, 3.979, 11.39], [-2.104, 7.884, 11.464], [-1.884, 2.111, 12.484], [-5.314, 5.889, 12.745], [-2.54, 5.867, 12.984], [0.435, 2.629, 13.288], [-5.978, 8.84, 13.398], [0.291, 6.135, 14.283], [-2.635, 8.493, 14.496], [2.925, 3.411, 14.638], [-4.069, 4.656, 14.752], [-6.608, 7.018, 14.996], [-1.257, 1.824, 15.033], [-1.847, 6.387, 15.328], [0.603, 3.944, 15.419], [-4.724, 9.208, 15.451], [-2.011, 3.944, 16.15], [-4.464, 6.63, 16.151], [0.828, 1.16, 16.253], [-0.741, 7.703, 17.178], [1.829, 5.028, 17.358], [-3.456, 10.364, 17.374], [-3.294, 7.849, 17.896], [2.023, 2.419, 17.991], [-0.679, 5.128, 17.918], [-5.282, 5.799, 18.425], [-0.038, 0.448, 18.481], [-2.702, 3.184, 18.469], [-5.376, 8.37, 19.204], [-0.092, 3.06, 19.166], [-2.742, 5.744, 19.203], [-2.544, 8.648, 20.225], [2.826, 3.183, 20.291], [0.062, 5.956, 20.245], [-6.641, 7.15, 20.936], [-1.325, 1.835, 20.966], [-3.991, 4.509, 21.072], [-4.609, 9.12, 21.551], [0.733, 3.843, 21.451], [-2.062, 6.587, 21.495]]}}, {"contact_face": "(001)", "contact_strains_percent": [0.4, -3.3], "area_angstrom2": 96.7, "formula": "Al32As48Ga24Ge37Ir39", "electron_barrier_eV": 0.92, "hole_barrier_eV": 0.82, "interface_energy_J_per_m2": 1.17, "k_mesh": [4, 4, 1], "largest_force_eV_per_angstrom": 0.078, "relaxation_settled": true, "thickest_mixed_layer_angstrom": 1.5, "contact_atoms": 76, "contact_atoms_over_3.6_angstrom_from_the_semiconductors": 39, "structure_from_the_learned_potential": {"lattice_angstrom": [[4.015, 8.029, 0.0], [-8.029, 8.029, 0.0], [-0.452, -1.536, 36.731]], "species": ["Ge", "Ge", "Ge", "Ge", "Ge", "Ge", "Ge", "Ge", "Ge", "Ge", "Ir", "Ir", "Ir", "Ir", "Ir", "Ir", "Ir", "Ir", "Ir", "Ge", "Ge", "Al", "Ge", "Al", "Al", "Al", "Al", "Al", "Ir", "As", "Al", "As", "As", "As", "As", "As", "Ga", "Ga", "Ga", "Ga", "Ga", "Ga", "As", "As", "As", "As", "As", "As", "Al", "Al", "Al", "Al", "Al", "Al", "As", "As", "As", "As", "As", "As", "Ga", "Ga", "Ga", "Ga", "Ga", "Ga", "As", "As", "As", "As", "As", "As", "Al", "Al", "Al", "Al", "Al", "Al", "As", "As", "As", "As", "As", "As", "Ga", "Ga", "Ga", "Ga", "Ga", "Ga", "As", "As", "As", "As", "As", "As", "Al", "Al", "Al", "Al", "Al", "Al", "As", "As", "As", "As", "As", "As", "Ga", "Ga", "Ga", "Ga", "Ga", "Ga", "As", "As", "As", "As", "As", "As", "Al", "Al", "Al", "Al", "Al", "Ge", "Al", "Ge", "Ge", "Ge", "Ir", "Ir", "Ir", "Ir", "Ir", "Ir", "Ir", "Al", "Ir", "Ir", "Ge", "Ge", "Ge", "Ge", "Ge", "Ge", "Ge", "Ge", "Ge", "Ge", "Ir", "Ir", "Ir", "Ir", "Ir", "Ir", "Ir", "Ir", "Ir", "Ir", "Ge", "Ge", "Ge", "Ge", "Ge", "Ge", "Ge", "Ge", "Ge", "Ge", "Ir", "Ir", "Ir", "Ir", "Ir", "Ir", "Ir", "Ir", "Ir", "Ir"], "cartesian_positions_angstrom": [[-4.209, 4.561, -14.252], [-3.557, 10.93, -14.204], [2.151, 7.81, -14.155], [-1.076, 6.156, -14.009], [-6.665, 9.285, -13.977], [-1.08, 2.496, -13.262], [-3.626, 7.367, -13.206], [-6.265, 11.941, -13.286], [-2.778, 13.692, -13.042], [-0.346, 8.913, -13.051], [-3.35, 3.071, -12.416], [2.525, 6.109, -12.421], [-2.774, 9.566, -12.268], [-5.892, 7.808, -12.016], [-4.105, 11.908, -11.93], [-4.386, 5.503, -11.837], [2.259, 8.797, -11.66], [-1.61, 7.129, -11.727], [0.839, 2.265, -11.695], [-1.89, 4.733, -11.364], [-1.666, 11.553, -11.388], [-8.01, 7.195, -10.906], [0.719, 7.064, -11.048], [-4.848, 9.698, -10.797], [1.776, 4.427, -10.658], [-2.535, 2.496, -10.084], [-5.508, 6.542, -9.898], [-2.096, 9.056, -9.93], [-0.374, 3.952, -9.518], [-0.249, 1.512, -9.558], [-1.607, 6.25, -9.33], [-3.667, 13.992, -8.73], [0.793, 6.114, -8.657], [-0.244, 10.041, -8.508], [-4.028, 9.821, -8.489], [-3.796, 6.06, -8.26], [-3.984, 15.939, -7.291], [-3.996, 11.958, -7.234], [0.023, 8.051, -7.105], [-0.036, 3.928, -7.122], [-0.089, 12.007, -7.026], [-4.045, 8.032, -6.88], [-2.087, 12.043, -5.657], [-6.117, 8.049, -5.652], [2.014, 4.005, -5.738], [2.069, 8.043, -5.745], [-2.033, 3.995, -5.66], [-1.955, 8.027, -5.621], [-2.007, 10.037, -4.256], [-6.022, 6.022, -4.256], [-6.022, 10.037, -4.256], [2.007, 6.022, -4.256], [2.007, 10.037, -4.256], [-2.007, 6.022, -4.256], [0.0, 10.037, -2.844], [-4.015, 6.022, -2.844], [-4.015, 10.037, -2.844], [-4.015, 14.051, -2.844], [0.0, 2.007, -2.844], [0.0, 6.022, -2.844], [0.0, 12.044, -1.422], [-4.015, 8.029, -1.422], [-4.015, 12.044, -1.422], [0.0, 0.0, -1.422], [0.0, 4.015, -1.422], [0.0, 8.029, -1.422], [-2.007, 12.044, 0.0], [-6.022, 8.029, 0.0], [2.007, 4.015, 0.0], [2.007, 8.029, 0.0], [-2.007, 4.015, 0.0], [-2.007, 8.029, 0.0], [-2.007, 10.037, 1.411], [-6.022, 6.022, 1.411], [-6.022, 10.037, 1.411], [2.007, 6.022, 1.411], [2.007, 10.037, 1.411], [-2.007, 6.022, 1.411], [0.0, 10.037, 2.822], [-4.015, 6.022, 2.822], [-4.015, 10.037, 2.822], [-4.015, 14.051, 2.822], [0.0, 2.007, 2.822], [0.0, 6.022, 2.822], [0.0, 12.044, 4.245], [-4.015, 8.029, 4.245], [-4.015, 12.044, 4.245], [0.0, 0.0, 4.245], [0.0, 4.015, 4.245], [0.0, 8.029, 4.245], [-2.005, 12.009, 5.676], [-6.01, 8.043, 5.668], [1.997, 3.984, 5.66], [1.992, 8.06, 5.681], [-2.006, 3.994, 5.681], [-1.994, 8.052, 5.687], [1.946, 6.012, 7.006], [-6.011, 6.012, 7.019], [-1.952, 6.021, 7.042], [-5.995, 10.031, 7.111], [1.984, 10.047, 7.15], [-2.009, 10.037, 7.155], [-4.06, 14.006, 8.323], [-3.976, 6.066, 8.396], [0.029, 1.941, 8.523], [0.014, 5.969, 8.514], [-4.018, 10.08, 8.62], [-0.028, 10.076, 8.64], [3.915, 7.882, 9.819], [-3.984, 4.189, 9.951], [-4.089, 7.985, 9.917], [-4.055, 12.196, 9.951], [0.091, 3.932, 9.956], [0.017, 7.958, 9.968], [-6.144, 7.342, 11.208], [-1.994, 12.887, 11.247], [-1.922, 4.026, 11.316], [-2.109, 7.981, 11.343], [2.013, 7.816, 11.374], [-5.946, 12.086, 11.436], [1.981, 9.958, 12.548], [-2.083, 9.652, 13.086], [1.886, 5.949, 13.21], [-6.982, 7.51, 13.586], [-1.152, 4.416, 13.645], [-2.258, 6.817, 13.592], [-5.118, 11.446, 13.678], [-1.831, 12.921, 13.776], [0.078, 1.974, 13.907], [0.276, 8.842, 14.079], [-4.057, 13.606, 14.769], [-0.114, 6.425, 14.747], [-2.958, 11.051, 14.795], [-3.624, 4.984, 14.816], [2.656, 7.963, 14.793], [-5.809, 9.306, 14.962], [0.957, 3.92, 15.19], [-4.265, 7.38, 15.071], [-2.223, 2.542, 15.113], [-1.784, 8.605, 15.4], [-0.676, 11.029, 16.038], [1.83, 6.134, 16.256], [-1.479, 4.763, 16.231], [-7.274, 7.742, 16.194], [-3.893, 9.544, 16.452], [-3.361, 12.222, 17.027], [-6.45, 10.508, 17.175], [2.271, 9.047, 17.081], [-4.117, 5.721, 17.187], [-0.803, 7.295, 17.225], [-0.026, 9.587, 17.973], [-2.448, 14.351, 18.001], [-0.738, 3.182, 17.944], [-3.185, 7.929, 18.085], [-5.598, 12.747, 18.117], [-1.26, 11.959, 18.443], [-7.696, 8.726, 18.434], [-1.997, 5.556, 18.56], [-4.35, 10.408, 18.687], [1.303, 7.214, 18.53], [-2.886, 3.305, 19.316], [-5.323, 8.125, 19.328], [0.308, 4.975, 19.407], [-2.046, 9.736, 19.445], [-4.458, 14.497, 19.438], [0.536, 8.624, 20.413], [-1.907, 13.382, 20.348], [-0.331, 2.238, 20.245], [-2.745, 7.088, 20.414], [-5.188, 11.859, 20.522], [2.902, 8.012, 21.211], [-3.541, 4.817, 21.19], [-6.112, 9.546, 21.189], [-0.425, 6.39, 21.31], [-2.828, 11.194, 21.316], [1.71, 10.458, 21.682], [-4.907, 7.158, 21.691], [0.652, 3.934, 21.71], [-1.558, 8.818, 21.77], [-3.964, 13.616, 21.803]]}, "structure_relaxed_in_r2scan": {"lattice_angstrom": [[4.015, 8.029, 0.0], [-8.029, 8.029, 0.0], [-0.488, -1.555, 36.677]], "species": ["Ge", "Ge", "Ge", "Ge", "Ge", "Ge", "Ge", "Ge", "Ge", "Ge", "Ir", "Ir", "Ir", "Ir", "Ir", "Ir", "Ir", "Ir", "Ir", "Ge", "Ge", "Al", "Ge", "Al", "Al", "Al", "Al", "Al", "Ir", "As", "Al", "As", "As", "As", "As", "As", "Ga", "Ga", "Ga", "Ga", "Ga", "Ga", "As", "As", "As", "As", "As", "As", "Al", "Al", "Al", "Al", "Al", "Al", "As", "As", "As", "As", "As", "As", "Ga", "Ga", "Ga", "Ga", "Ga", "Ga", "As", "As", "As", "As", "As", "As", "Al", "Al", "Al", "Al", "Al", "Al", "As", "As", "As", "As", "As", "As", "Ga", "Ga", "Ga", "Ga", "Ga", "Ga", "As", "As", "As", "As", "As", "As", "Al", "Al", "Al", "Al", "Al", "Al", "As", "As", "As", "As", "As", "As", "Ga", "Ga", "Ga", "Ga", "Ga", "Ga", "As", "As", "As", "As", "As", "As", "Al", "Al", "Al", "Al", "Al", "Ge", "Al", "Ge", "Ge", "Ge", "Ir", "Ir", "Ir", "Ir", "Ir", "Ir", "Ir", "Al", "Ir", "Ir", "Ge", "Ge", "Ge", "Ge", "Ge", "Ge", "Ge", "Ge", "Ge", "Ge", "Ir", "Ir", "Ir", "Ir", "Ir", "Ir", "Ir", "Ir", "Ir", "Ir", "Ge", "Ge", "Ge", "Ge", "Ge", "Ge", "Ge", "Ge", "Ge", "Ge", "Ir", "Ir", "Ir", "Ir", "Ir", "Ir", "Ir", "Ir", "Ir", "Ir"], "cartesian_positions_angstrom": [[-4.205, 4.584, -14.275], [-3.512, 10.934, -14.18], [2.193, 7.753, -14.199], [-1.044, 6.2, -14.015], [-6.662, 9.353, -14.004], [-1.078, 2.52, -13.295], [-3.606, 7.281, -13.188], [-6.2, 11.95, -13.239], [-2.802, 13.779, -13.03], [-0.296, 8.937, -13.022], [-3.318, 3.185, -12.364], [2.61, 6.133, -12.34], [-2.799, 9.471, -12.275], [-5.848, 7.953, -12.056], [-4.006, 11.924, -11.923], [-4.618, 5.48, -11.912], [1.992, 8.808, -11.846], [-1.582, 7.088, -11.684], [0.728, 2.324, -11.639], [-1.601, 4.647, -11.426], [-1.598, 11.367, -11.394], [-8.008, 7.605, -10.986], [0.735, 6.975, -10.982], [-4.868, 9.792, -10.81], [1.883, 4.405, -10.645], [-2.461, 2.463, -10.068], [-5.603, 6.571, -9.963], [-2.11, 9.006, -9.914], [-0.261, 3.952, -9.455], [-0.235, 1.531, -9.298], [-1.644, 6.195, -9.34], [-3.76, 14.083, -8.773], [0.776, 6.113, -8.601], [-0.243, 10.037, -8.53], [-4.04, 9.841, -8.502], [-3.852, 6.02, -8.327], [-3.971, 15.946, -7.229], [-3.967, 12.011, -7.297], [0.015, 8.066, -7.1], [-0.028, 3.896, -7.042], [-0.114, 11.996, -7.041], [-4.046, 8.004, -6.931], [-2.1, 12.046, -5.657], [-6.086, 8.043, -5.635], [2.048, 4.005, -5.735], [2.059, 8.042, -5.719], [-2.057, 3.994, -5.659], [-1.973, 8.023, -5.634], [-2.007, 10.037, -4.256], [-6.022, 6.022, -4.256], [-6.022, 10.037, -4.256], [2.007, 6.022, -4.256], [2.007, 10.037, -4.256], [-2.007, 6.022, -4.256], [0.0, 10.037, -2.844], [-4.015, 6.022, -2.844], [-4.015, 10.037, -2.844], [-4.015, 14.051, -2.844], [0.0, 2.007, -2.844], [0.0, 6.022, -2.844], [0.0, 12.044, -1.422], [-4.015, 8.029, -1.422], [-4.015, 12.044, -1.422], [0.0, 0.0, -1.422], [0.0, 4.015, -1.422], [0.0, 8.029, -1.422], [-2.007, 12.044, 0.0], [-6.022, 8.029, 0.0], [2.007, 4.015, 0.0], [2.007, 8.029, 0.0], [-2.007, 4.015, 0.0], [-2.007, 8.029, 0.0], [-2.007, 10.037, 1.411], [-6.022, 6.022, 1.411], [-6.022, 10.037, 1.411], [2.007, 6.022, 1.411], [2.007, 10.037, 1.411], [-2.007, 6.022, 1.411], [0.0, 10.037, 2.822], [-4.015, 6.022, 2.822], [-4.015, 10.037, 2.822], [-4.015, 14.051, 2.822], [0.0, 2.007, 2.822], [0.0, 6.022, 2.822], [0.0, 12.044, 4.245], [-4.015, 8.029, 4.245], [-4.015, 12.044, 4.245], [0.0, 0.0, 4.245], [0.0, 4.015, 4.245], [0.0, 8.029, 4.245], [-2.004, 12.011, 5.67], [-6.01, 8.045, 5.659], [1.998, 3.99, 5.653], [1.992, 8.057, 5.676], [-2.007, 3.998, 5.675], [-1.993, 8.053, 5.68], [1.945, 6.012, 7.022], [-6.006, 6.016, 7.022], [-1.948, 6.023, 7.053], [-5.989, 10.035, 7.109], [1.987, 10.047, 7.15], [-1.999, 10.036, 7.158], [-4.052, 14.019, 8.327], [-3.973, 6.082, 8.401], [0.035, 1.954, 8.51], [0.012, 5.967, 8.529], [-4.011, 10.084, 8.607], [-0.018, 10.073, 8.639], [3.932, 7.904, 9.818], [-3.97, 4.189, 9.94], [-4.071, 8.002, 9.934], [-4.047, 12.196, 9.944], [0.089, 3.923, 9.967], [0.005, 7.957, 9.997], [-6.133, 7.357, 11.198], [-1.982, 12.919, 11.226], [-1.928, 4.009, 11.321], [-2.096, 7.968, 11.361], [2.029, 7.832, 11.369], [-5.941, 12.11, 11.431], [1.914, 9.958, 12.561], [-2.038, 9.695, 13.067], [1.905, 5.964, 13.199], [-6.968, 7.508, 13.588], [-1.171, 4.434, 13.652], [-2.245, 6.823, 13.638], [-5.112, 11.403, 13.63], [-1.901, 12.953, 13.729], [0.054, 1.965, 13.973], [0.258, 8.844, 14.07], [-4.113, 13.606, 14.785], [-0.095, 6.42, 14.746], [-2.947, 11.08, 14.765], [-3.693, 4.961, 14.742], [2.597, 8.004, 14.795], [-5.794, 9.297, 14.918], [1.022, 3.945, 15.149], [-4.259, 7.372, 15.125], [-2.242, 2.616, 15.137], [-1.791, 8.628, 15.409], [-0.664, 10.996, 16.024], [1.824, 6.147, 16.262], [-1.428, 4.778, 16.226], [-7.306, 7.739, 16.17], [-3.908, 9.577, 16.426], [-3.342, 12.194, 17.047], [-6.458, 10.493, 17.128], [2.257, 9.045, 17.087], [-4.121, 5.687, 17.157], [-0.82, 7.282, 17.221], [-0.057, 9.569, 17.972], [-2.408, 14.357, 17.948], [-0.736, 3.173, 17.921], [-3.22, 7.929, 18.039], [-5.616, 12.743, 18.106], [-1.243, 11.954, 18.442], [-7.694, 8.718, 18.423], [-2.032, 5.546, 18.534], [-4.401, 10.415, 18.662], [1.307, 7.212, 18.513], [-2.871, 3.29, 19.269], [-5.324, 8.099, 19.336], [0.291, 4.963, 19.376], [-2.098, 9.726, 19.403], [-4.438, 14.489, 19.376], [0.52, 8.63, 20.381], [-1.896, 13.381, 20.33], [-0.329, 2.228, 20.216], [-2.768, 7.092, 20.382], [-5.193, 11.867, 20.511], [2.873, 7.999, 21.151], [-3.541, 4.811, 21.14], [-6.108, 9.56, 21.16], [-0.432, 6.385, 21.253], [-2.857, 11.168, 21.263], [1.693, 10.469, 21.625], [-4.891, 7.157, 21.706], [0.644, 3.921, 21.694], [-1.553, 8.805, 21.74], [-3.947, 13.629, 21.749]]}}], "notes_on_the_results": {"notes": ["in 2 of its 4 cells the two crystals have mixed, so the interface isn't abrupt: the barrier there is that of the mixed layer found, and not of the contact's own crystal and face, and the interface energy includes the heat of that reaction, as far as this thin cell and short search let it go", "the search could add or remove atoms at the chemical potentials given, as if from a reservoir, and the interface energy includes what that gained; had the two crystals been their only source, with pure elements left over or the alloy's proportions shifted, the same cells would give 1.43 J/m², or less if those elements reacted in turn", "along (001) this ordered alloy is a stack of pure planes, and the search tried only three of each face's four endings, so which parent compound's layer meets the contact, and a surplus of up to a plane, may come from that limit or from only a slight preference"]}, "run_times": ["structure search with the learned potential PET-MAD, 4 runs (116 to 180 atoms): 596 to 1,043 s each on 16 vCPUs (AMD EPYC, Intel Xeon).", "r²SCAN relaxation in our DFT code, 4 runs (116 to 180 atoms): 117 to 797 s each on 16 vCPUs (AMD EPYC).", "r²SCAN single point in our DFT code (149 atoms): 228 s on 60 vCPUs (AMD EPYC).", "r²SCAN single point in our DFT code, 2 runs (179 to 180 atoms): 147 to 201 s each on 60 vCPUs (AMD EPYC).", "r²SCAN single point in our DFT code (116 atoms): 146 s on 16 vCPUs (AMD EPYC)."]}